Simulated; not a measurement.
{"step": "MoNF2* → MoF2* + N*", "face": "β-Mo₂N(001)", "about": "Part of a network of reactions for the thermal atomic layer deposition of Mo2N on itself. The slab was cut from the crystal at rev-vdW-DF2's lattice (a = 4.244, c = 7.987 Å), and is 10.3 Å thick, with its lowest 67% of atoms held and Mo and N outermost. In rev-vdW-DF2 it had the lowest surface energy of 12 endings with the film's own formula, of 8 low-index faces that aren't polar, each in its smallest cell. In rev-vdW-DF2's tests of this slab with Cl, CO and an adatom, a finer k-mesh than the energies' moved an energy of adsorption by up to 0.03 eV (1.3%), a wider cell (where the site was the same) by 0.01 eV (0.4%), and more held layers by 0.01 eV (0.6%), where the percentages are of those energies' mean size. In rev-vdW-DF2 3.5% of the bulk crystal's phonon modes are imaginary, down to 125i cm⁻¹, so it may distort, though this slab didn't. By that functional's static energies this ending would take up more N wherever the film is stable, so a lone fragment here binds to a face that would probably be partly covered. Vibrations are taken on a rigid slab, so by the reduced mass the stretch of a bond to one of its N, other than H's, can be a quarter or more too low. The film is taken to be this form of the crystal, though it may grow in another, or be amorphous.", "method": "Plane-wave PAW DFT in our DFT code. rev-vdW-DF2 made the structures and vibrations, from starts that learned potentials proposed, and r²SCAN+rVV10, optB88-vdW and RPBE are single points on those structures. optB88-vdW is close kin to rev-vdW-DF2, so their agreement shows little, and RPBE has no dispersion, so it binds large fragments too weakly. A star marks what is adsorbed. Each fragment is alone in its cell on a clean face, where a film that grows is crowded and rough. Energies are electronic, with no zero-point energy unless they say so. The slab is Mo72N36, with its lowest 72 atoms held, in a cell of 1.08 nm² by 27.5 Å, with a dipole correction. Its k-mesh is 2×2 shifted for structures and 3×3 shifted for energies, which are extrapolated from a Gaussian smearing of 0.2 eV. Each energy had a search for lower electronic states. rev-vdW-DF2's also tested for a magnet, and the other methods have spin only where it found one. Wavenumbers are with the slab held still, so by the reduced mass the stretch of a bond to one of its atoms is too low, by up to about half where that atom is much the lighter. Reactants and products are each at their lowest found, and apart, from runs that aren't among those timed here. Atoms count as bonded within 1.22 times the sum of their covalent radii plus 0.1 Å, and hollows of different stacking aren't told apart.", "search": "The learned potential PET-MAD began 18 scans and 40 guesses with the bonds half made, and refined the lowest, which it also tried at 24 other places. Another learned potential climbed from 32 copies of the lowest tops. DFT tried 3 of the lowest paths, and a lower one may exist. Moves between sites and conformers are taken to be faster than the step. One calculator jumped between all these structures, which is the likely cause of any warning on its trajectory's energy.", "known_errors": ["Against 15 barriers of small molecules on Ru, Rh, Ir and NiAl, derived from measurements (three are those of functionals that match molecular beams, one of them RPBE), the mean absolute error was 0.41 eV (46% of the mean size) in rev-vdW-DF2, 0.50 (55%) in r²SCAN+rVV10, 0.35 (39%) in optB88-vdW and 0.16 (18%) in RPBE. On average rev-vdW-DF2 put the 7 from the gas 0.56 eV (77%) too low, the 5 splittings on the surface 0.29 eV (31%) too low and the 3 recombinations 0.28 eV (22%) too high. In rev-vdW-DF2, 29 differences between them of over 0.2 eV (0.87 on average) were 58% off, and 86% had the right sign. So rev-vdW-DF2 missed our pass mark (0.2 eV and 25%, with differences under 50% off and 85% right in sign). RPBE met it. Trends between faces are barely tested. No measured case had a halogen, a precursor or a large ligand, or was on Mo or a silicide.", "In all 26 whole reactions that were checked against tabulated enthalpies (of metal halides, carbonyls and RuO₄), all four methods put the way from the gaseous precursor to the film too far uphill, by a mean 1.6 to 1.9 eV a molecule (47% to 57% of the mean size). Their spread doesn't show this error, and how it's shared among the steps is unknown.", "A random 162 steps were searched again on PET-MAD alone, about three times as hard and from another seed. In rev-vdW-DF2 its top was over 0.1 eV lower (about 14% of a typical barrier) in 24, and that much higher in 11. Only 10 of the lower ones were converged saddles that lead to the products, and those were at most 0.5 eV lower.", "As a test of the program alone, VASP made r²SCAN+rVV10 single points on the same structures for 1099 steps of smaller fragments without spin. Its barriers differed from our DFT code's by a mean 0.004 eV (0.6% of their mean size), and by at most 0.03."], "outcome": "The top is a saddle that was converged on DFT's forces, with a negative curvature along its mode. DFT relaxations from its two sides gave the structures before and after it. Those could stop at 0.05 eV/Å, so either may be a shelf and no true minimum.", "top_above_the_reactants_eV": {"rev-vdW-DF2": 1.19, "r²SCAN+rVV10": 1.29, "optB88-vdW": 1.22, "RPBE": 1.31, "range": "0.12 eV, 10% of their mean size (0.10 eV without RPBE)"}, "reaction_energy_eV": {"rev-vdW-DF2": -0.02, "r²SCAN+rVV10": 0.1, "optB88-vdW": -0.03, "RPBE": 0.19, "range": "0.22 eV, of values near zero (0.13 eV without RPBE)", "signs": "too near zero to tell"}, "rates": {"about": "By transition-state theory, at kT/h over the highest in free energy of the top and the two sides, with no tunnelling, diffusion or count of equivalent paths. Where two fragments meet, a constant is per site, and is to be multiplied by both coverages. The adsorbate's atoms vibrate harmonically on a rigid slab, with imaginary modes and those under 50 cm⁻¹ raised to that, which understates the entropy of what is loosely bound.", "°C": [200, 300, 400], "forward": {"rev-vdW-DF2_zero_point_change_to_the_top_eV": -0.05, "rev-vdW-DF2_prefactor_over_the_top_at_300_°C_per_s": "1.4e+13", "log10_rate_constant_per_s": {"rev-vdW-DF2": [0.9, 3.1, 4.6], "r²SCAN+rVV10": [-0.2, 2.2, 3.9], "optB88-vdW": [0.6, 2.8, 4.4], "RPBE": [-0.4, 2.0, 3.7], "range": [1.3, 1.1, 0.9], "range_without_RPBE": [1.1, 0.9, 0.7]}}, "backward": {"rev-vdW-DF2_zero_point_change_to_the_top_eV": -0.02, "rev-vdW-DF2_prefactor_over_the_top_at_300_°C_per_s": "9.8e+12", "log10_rate_constant_per_s": {"rev-vdW-DF2": [0.2, 2.5, 4.0], "r²SCAN+rVV10": [0.4, 2.6, 4.2], "optB88-vdW": [-0.1, 2.2, 3.8], "RPBE": [1.2, 3.3, 4.7], "range": [1.3, 1.1, 0.9], "range_without_RPBE": [0.5, 0.4, 0.4]}}}, "in_rev-vdW-DF2": {"apart": {"MoNF2*": "Mo to 4 Mo; F to 1 Mo (×2); N to 1 Mo", "MoF2*": "Mo to 4 Mo; F to 1 Mo (×2)", "N*": "N to 4 Mo"}, "along_the_path": {"before": {"eV_against_the_top_on_the_structures_mesh": -0.61, "parting_Mo1–N4_Å": 1.84, "bonded": "Mo to 4 Mo and 1 N; F to 1 Mo; N to 2 Mo"}, "top": {"eV_against_the_top_on_the_structures_mesh": 0.0, "parting_Mo1–N4_Å": 2.61, "bonded": "Mo to 3 Mo and 1 N; F to 1 Mo; N to 5 Mo"}, "after": {"eV_against_the_top_on_the_structures_mesh": -0.06, "parting_Mo1–N4_Å": 3.02, "bonded": "Mo to 3 Mo and 1 N; F to 1 Mo; N to 5 Mo"}}, "at_the_top": {"bonds_to_the_slab_Å": {"Mo1–N(s)": [2.05], "Mo1–Mo(s)": [2.31, 2.79, 3.0], "F2–Mo(s)": [2.21], "N4–Mo(s)": [2.13, 2.14, 2.18, 2.18, 2.25]}, "own_bonds_Å": {"Mo1–F2": 2.04, "Mo1–F3": 1.91, "Mo1–N4": 2.61}, "bader_charge_e": -1.44, "bader_charges_e": {"Mo1": 1.25, "F2": -0.69, "F3": -0.65, "N4": -1.34}, "work_function_eV": {"clean": 4.15, "with_it": 4.88}, "d_band_centre_of_the_bonded_atoms_when_clean_eV": -0.32, "largest_move_of_a_slab_atom_Å": 0.32, "wavenumbers_cm-1": "62 89 91 153 211 227 255 284 352 443 482 603", "structure_Å": "Mo1 0.00 0.00 1.57; F2 -1.90 0.65 1.92; F3 0.96 -0.01 3.22; N4 2.16 -0.43 0.17; Mo(s) 0.76 -2.00 -0.21; Mo(s) -2.18 0.98 -0.25; N(s) -0.94 -0.72 -0.11; Mo(s) 0.85 1.27 -0.17; Mo(s) 2.28 -0.52 -2.08; Mo(s) 3.79 0.95 -0.26; Mo(s) 3.64 -1.89 -0.29"}}, "doubts": ["Some of these results are doubtful; see the notes after them."], "notes_on_the_results": {"doubts": ["On a rigid slab the saddle has no imaginary mode, so its lowest one is left out of the rates."]}, "run_times": ["a search for a fragment's poses with the learned potential PET-MAD (112 atoms): 677 s on 16 vCPUs (AMD EPYC).", "a search for a step's saddles with the learned potential PET-MAD (112 atoms): 1,194 s on 16 vCPUs (AMD EPYC).", "rev-vdW-DF2 search for a saddle and its ends in our DFT code, with the learned potential PET-MAD choosing the steps, 2 runs (112 atoms): 822 to 1,888 s each on 16 vCPUs (AMD EPYC, Intel Xeon).", "rev-vdW-DF2 relaxation of a slab in our DFT code (108 atoms): 56 s on 16 vCPUs (AMD EPYC).", "rev-vdW-DF2 single point on a slab in our DFT code, with a search for lower electronic states, 3 runs (108 to 112 atoms): 31 to 1,686 s each on 16 vCPUs (AMD EPYC, Intel Xeon).", "r²SCAN+rVV10 single point on a slab in our DFT code, with a search for lower electronic states, 2 runs (108 to 112 atoms): 227 to 307 s each on 16 vCPUs (AMD EPYC).", "optB88-vdW single point on a slab in our DFT code, with a search for lower electronic states, 2 runs (108 to 112 atoms): 65 to 95 s each on 16 vCPUs (AMD EPYC, Intel Xeon).", "RPBE single point on a slab in our DFT code, with a search for lower electronic states, 2 runs (108 to 112 atoms): 122 to 174 s each on 16 vCPUs (Intel Xeon).", "searches for saddles and their ends with a learned potential, and not DFT (112 atoms): 29 s on one shared H100.", "rev-vdW-DF2 force constants of an adsorbate by finite differences in our DFT code (112 atoms): 651 s on 16 vCPUs (AMD EPYC)."]}